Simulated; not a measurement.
{"formula": "BiFeO3", "space_group": "C2/c", "property": "band gap", "method": {"name": "HSE06, without phonons or spin–orbit coupling, but for the values that name the coupling", "program": "dft", "known_error": "In our tests on 44 magnetic insulators of 3d metals, HSE06 missed the measured gap, mostly an edge of absorption, by 0.7 eV on average, and was usually too wide."}, "notes": ["The least direct gap is taken within one spin.", "HSE06's band edges were sought on its k-mesh, at points where the ground state's bands lie at or near their edges, and where its own levels pointed to a narrower gap. So a place that symmetry doesn't fix is usually taken from those bands, and is only rough.", "Excitations within a partly filled d shell can absorb light far below this gap.", "That is with the moments along c, and is only an estimate, since a magnet's band edges may be other states in the two methods.", "Coordinates of k are in the reciprocal axes of the conventional cell.", "The remaining notes are on the crystal's structure and ground state.", "r²SCAN+U can choose the wrong magnetic order, or give one to a crystal that really has none."], "values": {"band_gap_eV": 3.36, "gap_type": "between opposite spins", "valence_top_at": "near k = (0.17, 0.3, −0.46)", "conduction_bottom_at": "zone-boundary point k = (1, 0, 0)", "least_direct_gap_eV": 3.44, "least_direct_gap_at": "zone-boundary point k = (1, 0, 0)", "band_gap_with_spin_orbit_eV": 3.17, "sizes_of_the_largest_moments_within_atomic_spheres_μB": {"Fe": 3.99}}, "measured": ["Measured on BiFeO3 (perovskite, R3c): ordered moment 3.7 μB (for Fe, neutron diffraction).", "Measured on FeBiO3 (R3c): ordered moment 3.9 μB (for Fe, give or take 0.2, including the spin that spreads onto neighbouring oxygen, at 5 K, by inelastic neutron scattering, on a single crystal).", "Measured on BiFeO3 (rhombohedrally distorted perovskite, R3c): ordered moment 4.11 μB (single crystal, for Fe)."], "structure": {"cell": {"a": 9.579, "b": 5.626, "c": 9.733, "beta": 108.57}, "sites": [["Bi", "8f", 0.1338, 0.1976, 0.6324], ["Fe", "4c", 0.25, 0.25, 0], ["Fe", "4e", 0, 0.2482, 0.25], ["O", "8f", 0.0857, 0.1904, 0.0866], ["O", "8f", 0.1457, 0.0303, 0.8408], ["O", "8f", 0.154, 0.4668, 0.3671]], "relaxed_in": "r²SCAN+U (U = 2.5 eV on Fe)", "starting_structure": "a calculated one from the Alexandria database"}, "ground_state": {"method": "r²SCAN+U", "program": "dft", "energy_above_hull_meV_per_atom": 14, "band_gap_eV": 2.54, "band_gap_with_spin_orbit_eV": 2.35, "magnetic_order": "ferrimagnetic"}, "notes_on_the_results": {"notes": ["The valence top is in the spin of the positive moments, and the conduction bottom in the other.", "The gap with spin–orbit coupling is HSE06's, less the 0.19 eV that the coupling takes from the gap in r²SCAN+U on this structure.", "The remaining notes are on the crystal's structure and ground state.", "Another structure of this formula, a measured one (COD 2102909) in space group R3c, lies 11 meV per atom below the crystal.", "Its opposed Fe moments are equal, as in an antiferromagnet, and it counts as ferrimagnetic only because no symmetry relates their sites."]}, "run_times": {"this_property": ["HSE06 single point with band energies (20 atoms, 30 k-points, bands at 7 k-points, spin-polarised): 48 s on 16 vCPUs (AMD EPYC)."]}}